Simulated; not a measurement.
{"formula": "Cu3OF5", "space_group": "P1", "property": "Bader charges", "method": {"name": "r²SCAN, with Bader's analysis of the density", "program": "our DFT code", "known_error": "In our tests on over 100 crystals, our DFT code's and VASP's mean charges of an element differed by 0.01 e in the median, and by about 0.3 e at most, in perchlorates, where our DFT code's match a calculation with all the electrons."}, "notes": ["Sites are numbered by element in the order of the structure's list, and are given only where an element's atoms differ by 0.05 e or more.", "A Bader charge is not an oxidation state: in a salt it's usually smaller, and in an alloy it also counts how the atoms share the space.", "Our own script averages the atoms' charges, and gives any maximum of the density on a bond between two like atoms of a non-metal or metalloid to those atoms.", "Electrons between the atoms, as in an electride, count as an atom's unless the density has a maximum there.", "The remaining notes are on the crystal's structure and ground state.", "Without a U, r²SCAN can turn an insulating oxide or halide with moments into a metal.", "r²SCAN can give a metal moments that are too large, or that the real one lacks, and can choose the wrong order."], "values": {"mean_charges_e": {"Cu": 1.47, "O": -0.92, "F": -0.7}, "charges_of_unlike_sites_e": {"Cu1": 1.42, "Cu2": 1.42, "Cu3": 1.42, "Cu4": 1.58, "Cu5": 1.46, "Cu6": 1.52}, "mean_basin_volumes_Å3": {"Cu": 8.5, "O": 12.5, "F": 12.1}}, "structure": {"cell": {"a": 4.638, "b": 5.661, "c": 7.523, "alpha": 88.17, "beta": 91.19, "gamma": 93.14}, "sites": [["Cu", "1a", 0, 0, 0], ["Cu", "1a", -0.0026, 0.341, 0.6527], ["Cu", "1a", 0.5118, 0.8381, 0.6533], ["Cu", "1a", 0.5167, 0.5211, 0.9961], ["Cu", "1a", 0.512, 0.2092, 0.335], ["Cu", "1a", 0.9742, 0.6758, 0.3185], ["O", "1a", 0.8016, 0.7348, 0.0957], ["O", "1a", 0.82, 0.3889, 0.4303], ["F", "1a", 0.2008, 0.6826, 0.5414], ["F", "1a", 0.1936, 0.2904, 0.8924], ["F", "1a", 0.205, -0.0017, 0.2274], ["F", "1a", 0.3267, 0.778, 0.879], ["F", "1a", 0.3064, 0.1809, 0.5566], ["F", "1a", 0.2943, 0.5025, 0.216], ["F", "1a", 0.7037, 0.886, 0.4291], ["F", "1a", 0.711, 0.5002, 0.7717], ["F", "1a", 0.6806, 0.2452, 0.0988], ["F", "1a", 0.8167, 0.0051, 0.7688]], "relaxed_in": "r²SCAN", "starting_structure": "a calculated one from the Materials Project"}, "ground_state": {"method": "r²SCAN", "program": "our DFT code", "energy_above_hull_meV_per_atom": 74, "magnetic_order": "ferrimagnetic"}, "run_times": {"this_property": ["Our DFT code, r²SCAN single point with Bader charges (18 atoms, 480 k-points, spin-polarised): 5.2 min on 16 vCPUs (AMD EPYC)."]}}